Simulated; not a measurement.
{"formula": "C12H24Br2CaN6O7", "space_group": "C2", "property": "Bader charges", "method": {"name": "r²SCAN+rVV10, with Bader's analysis of the density", "program": "our DFT code", "known_error": "In our tests on over 100 crystals, our DFT code's and VASP's mean charges of an element differed by 0.01 e in the median, and by about 0.3 e at most, in perchlorates, where our DFT code's match a calculation with all the electrons."}, "notes": ["Sites are numbered by element in the order of the structure's list, and are given only where an element's atoms differ by 0.05 e or more.", "A Bader charge is not an oxidation state: in a salt it's usually smaller, and in an alloy it also counts how the atoms share the space.", "Our own script averages the atoms' charges, and gives any maximum of the density on a bond between two like atoms of a non-metal or metalloid to those atoms.", "The remaining notes are on the crystal's structure and ground state.", "The gap in r²SCAN+rVV10 is typically 20 to 30% too narrow, by our tests."], "values": {"mean_charges_e": {"Ca": 1.68, "C": 0.67, "O": -1.27, "N": -1.27, "H": 0.34, "Br": -0.73}, "charges_of_unlike_sites_e": {"C1": 1.78, "C2": 0.31, "C3": 0.04, "C4": 0.43, "C5": 1.08, "C6": 0.37, "O1": -1.21, "O2": -1.3, "O3": -1.31, "O4": -1.24, "N1": -1.15, "N2": -1.3, "N3": -1.34, "H1": 0.58, "H2": 0.48, "H3": 0.08, "H4": 0.59, "H5": 0.6, "H6": 0.45, "H7": 0.53, "H8": 0.05, "H9": 0.48, "H10": 0.13, "H11": 0.04, "H12": 0.13}, "mean_basin_volumes_Å3": {"Ca": 12.4, "C": 8.0, "O": 18.7, "N": 14.3, "H": 4.1, "Br": 41.1}}, "structure": {"cell": {"a": 20.806, "b": 5.025, "c": 10.994, "beta": 116.54}, "sites": [["Ca", "2a", 0, 0.0146, 0], ["C", "4c", 0.0744, 0.5194, 0.9181], ["C", "4c", 0.099, 0.39, 0.8201], ["C", "4c", 0.1791, 0.325, 0.8983], ["C", "4c", 0.2107, 0.2025, 0.8143], ["C", "4c", 0.2244, 0.9172, 0.6811], ["C", "4c", 0.2305, 0.7824, 0.2018], ["O", "2b", 0, 0.9662, 0.5], ["O", "4c", 0.0603, 0.7636, 0.9036], ["O", "4c", 0.0727, 0.3703, 0.008], ["O", "4c", 0.0903, 0.9436, 0.226], ["N", "4c", 0.0858, 0.5706, 0.7049], ["N", "4c", 0.1832, 0.9729, 0.7408], ["N", "4c", 0.2229, 0.5986, 0.2864], ["H", "4c", 0.0331, 0.0832, 0.4856], ["H", "4c", 0.0341, 0.6406, 0.6613], ["H", "4c", 0.0685, 0.2072, 0.7794], ["H", "4c", 0.0791, 0.7987, 0.2724], ["H", "4c", 0.0991, 0.0962, 0.2868], ["H", "4c", 0.0934, 0.4761, 0.6292], ["H", "4c", 0.1207, 0.7386, 0.7316], ["H", "4c", 0.1839, 0.1915, 0.9805], ["H", "4c", 0.1832, 0.5956, 0.316], ["H", "4c", 0.1934, 0.9454, 0.1607], ["H", "4c", 0.2083, 0.5067, 0.9456], ["H", "4c", 0.2173, 0.7507, 0.6142], ["Br", "4c", 0.0981, 0.4331, 0.4187]], "relaxed_in": "r²SCAN+rVV10", "starting_structure": "a measured one from the Crystallography Open Database"}, "ground_state": {"method": "r²SCAN+rVV10", "program": "our DFT code", "energy_above_hull_meV_per_atom": 126, "magnetic_order": "none"}, "run_times": {"this_property": ["Our DFT code, r²SCAN+rVV10 single point with Bader charges (52 atoms, 80 k-points): 41 s on 16 vCPUs (AMD EPYC)."]}}